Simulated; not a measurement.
{"formula": "Cr2O3", "space_group": "R-3c", "property": "each d shell's own U and V, and the gap and moments with them", "method": {"name": "linear response for U and V, starting from the crystal as relaxed in r²SCAN+U (U = 1 eV on Cr)", "program": "dft", "settings": {"element": "Cr"}, "run_in": "PBEsol+U+V", "as_run": ["The DFT code calculated U and V by linear response in PBEsol, in the ground state's magnetic order and with no atom moved, and repeated that until they were self-consistent."], "by_quantity": ["band gap, spin moment of Cr: PBEsol with its own U and V"], "in_general": "U, the repulsion within a d shell, and V, that with the ligands' p shells, come from their occupations' response to shifted levels, self-consistently in PBEsol, on the ground state's structure and magnetic order. A U belongs to its functional and orbitals, here the 2+ ions'. Gaps missed measured ones by 0.7 eV on average. A 3d oxide's valence top can be falsely O p, as in LiCoO₂. The DFT code calculates the states, their responses and each U and V. Our own scripts take means, gaps and orbitals' shares from its outputs, and the middle of any V that it gives only as a range.", "caveats": ["U and V are calculated, but the orbitals on which they act were chosen here partly for giving gaps nearer to some measured ones, perhaps including this crystal's."]}, "notes": ["The DFT code calculated U and V by linear response in PBEsol, in the ground state's magnetic order and with no atom moved, and repeated that until they were self-consistent."], "structure": {"cell": {"a": 4.966, "c": 13.635}, "sites": [["Cr", "12c", 0, 0, 0.1525], ["O", "18e", 0.3057, 0, 0.25]], "relaxed_in": "r²SCAN+U (U = 1 eV on Cr)", "starting_structure": "a measured one from the Crystallography Open Database"}, "values": {"mean_U_by_linear_response_in_eV": 6.57, "mean_V_to_the_ligands_by_linear_response_in_eV": 1.08, "band_gap_by_PBEsol+U+V_in_eV": 4.16, "largest_moment_of_an_atom_by_PBEsol+U+V_in_μB": 2.46, "d_share_of_the_valence-band_top_by_PBEsol+U+V_in_%": 20}, "notes_on_the_results": {"notes": ["U: Cr 6.57 eV. V: Cr–O 1.17 eV at 1.97 Å and 0.99 eV at 2.02 Å.", "Raising the d levels of one Cr atom drives electrons out of its shell at 0.194 per eV with the potential held, and at 0.0901 once the other electrons have responded. U is roughly the difference of those two rates' reciprocals.", "Occupations of the natural d orbitals, out of 1: Cr, 4.10 electrons, majority 0.99 × 3, 0.29 × 2 and minority 0.19 × 2, 0.05 × 3.", "Band gap: U and V give 4.16 eV, the same U alone gives 3.78 eV, and plain PBEsol gives 1.46 eV.", "Moments within atomic spheres, with U and V, with the same U alone and with neither, in turn: Cr 2.46, 2.49 and 2.23 μB.", "Within 0.3 eV of the k-mesh's band edges, the valence band is 79% O p and 20% Cr d, and the conduction band 79% Cr d and 14% O p. Here d is counted on the 2+ ions' orbitals. So large a U sinks the filled d levels too far: the top came out mostly O p even in oxides whose real top is a 3d shell's, such as LiCoO₂, so this can't show whether the real top is d or p."]}, "run_times": {"this_calculation": ["PBEsol+U+V self-consistent Hubbard parameters by DFPT with ground states and bands (10 atoms, 3×3×3 k-mesh, 9-point q-mesh, spin-polarised): 97 s on 16 vCPUs (Intel Xeon)."]}}